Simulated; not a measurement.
{"formula": "Cs2CeSc2Se6", "space_group": "C2/m", "property": "refractive index and optical absorption", "method": {"name": "r²SCAN+rVV10 by independent particles, moved to HSE06's gap, without excitons, local fields, phonons or spin–orbit coupling", "program": "dft", "known_error": "In our tests on 54 crystals with direct gaps over 1.2 eV, it missed the refractive index measured below the gap by 3% on average, while Abbe numbers were about a quarter too high, and absorption near the edge was often only half the measured."}, "notes": ["r²SCAN+rVV10 misplaces the f levels of Ce, so the transitions from or to them are unreliable.", "The onsets share the error of HSE06's gap. In our three tests on gaps that end in an empty f level, HSE06 without spin–orbit coupling lay 0 to 1.1 eV above the measured optical gap.", "The remaining notes are on the crystal's structure and ground state.", "r²SCAN leaves the 4f electron of trivalent Ce at the Fermi level, which can make an insulator a metal. A partly filled 4f shell has several states in r²SCAN, and a calculation can end in one that is up to 0.1 eV per atom above the lowest."], "caution": "Some of these results are doubtful; see the notes after them.", "structure": {"cell": {"a": 6.934, "b": 12.087, "c": 8.755, "beta": 105.1}, "sites": [["Cs", "4g", 0, 0.1648, 0], ["Ce", "2c", 0, 0, 0.5], ["Sc", "4h", 0, 0.3331, 0.5], ["Se", "4i", 0.2886, 0, 0.3204], ["Se", "8j", 0.2317, 0.1723, 0.6787]], "relaxed_in": "r²SCAN+rVV10", "starting_structure": "a calculated one from the Alexandria database"}, "values": {"refractive_index_at_long_wavelengths": 2.38, "electronic_permittivity": 5.66, "refractive_index_at_589_nm": 2.69, "refractive_index_at_589_nm_by_polarisation": {"perpendicular to the ab plane": 2.36, "along b": 2.84, "along a": 2.85}, "birefringence_at_long_wavelengths": 0.245, "birefringence_at_589_nm": 0.491, "abbe_number": null, "onset_of_direct_absorption_at_1_per_μm_eV": 2.33, "onset_above_band_gap_eV": 0.38, "onset_of_direct_absorption_at_10_per_μm_eV": 2.51, "direct_absorption_at_589_nm_per_μm": 0.12, "efficiency_of_an_ideal_solar_cell_0.5_μm_thick_by_direct_absorption_percent": 14.0}, "ground_state": {"method": "r²SCAN+rVV10", "program": "dft", "energy_above_hull_meV_per_atom": 17, "magnetic_order": "none"}, "notes_on_the_results": {"notes": ["Every transition is moved up by 0.97 eV, which makes the least direct gap 2.03 eV, as in HSE06. The band gap in HSE06 is 1.96 eV, and without phonons nothing is absorbed between the two.", "The transition across r²SCAN+rVV10's least direct gap, at Γ, is forbidden or nearly so: its Kane energy 2|p|²/m is under 0.01 eV. The first transition at that point whose mean Kane energy is 1 eV or more lies 1.78 eV higher.", "Some polarisation reaches 1 per μm at 2.30 eV, and at 2.54 eV all of them do, a spread of 0.24 eV. The first polarisation lies at 3° from a and the last perpendicular to the ab plane, 88° apart.", "Up to 9 eV, the mean ε₂, smoothed by 0.1 eV, has peaks of 3.7 at 2.8 eV, 7.8 at 4.0 eV, 7.0 at 6.0 eV and 6.1 at 7.7 eV.", "Light of 589 nm lies above the direct gap, so the index there is the real part of a complex one, which we haven't tested and which can change fast with the wavelength. The mean index rises by 0.5216 from 656 to 486 nm, for an Abbe number of 3.2, which doesn't count, since the crystal absorbs at or near those wavelengths.", "Sunlight (AM1.5G) offers 15.6 mA/cm² above the band gap of 1.96 eV, of which a film 500 nm thick on a mirror, with no reflection at its front, absorbs 9.3 by direct transitions. With only the radiative loss of a perfect absorber with that gap, a film's efficiency would be 14.0%.", "Spin–orbit coupling, which is left out, narrows the least direct gap by 0.19 eV, and may move the onsets by as much. The absorption at 589 nm could then be much stronger.", "The remaining notes are on the crystal's structure and ground state.", "At its size, the gap in r²SCAN+rVV10 is typically 20 to 40% too narrow, by our tests, and can be under half the real one.", "Its Ce comes out tetravalent, with no moment, which is doubtful in a compound without N, O, F or Cl: in our tests Ce was trivalent in all 30 such compounds that had a gap and a measured structure, though most of their formulas ask for that. So the real crystal, if it exists, may have moments on Ce, and then a narrower gap or none, whatever the method's usual error."]}, "run_times": {"this_property": ["HSE06 single point with band energies (11 atoms, 45 k-points, bands at 6 k-points): 9.2 min on 16 vCPUs (Intel Xeon).", "r²SCAN+rVV10 single point with independent-particle optics (11 atoms, 48 k-points, 158 bands, k·p interpolation between the k-points): 2.1 min on 4 vCPUs (Intel Xeon).", "r²SCAN+rVV10 single point with independent-particle optics (11 atoms, 48 k-points, 1 k-point for the optics, 41 empty bands): 87 s on 4 vCPUs (Intel Xeon).", "Together these used 2.7 vCPU-hours."]}}